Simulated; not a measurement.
{"formula": "LiPbNpBr6", "space_group": "P-31c", "property": "magnetic ordering temperature, exchange couplings and magnons", "method": {"name": "r²SCAN+U (U = 1 eV on Np) fit to collinear orders' energies, with a classical Monte Carlo", "program": "The DFT code and UppASD 6.0.2", "known_error": "Our tests had too few crystals with such spins to give its error."}, "notes": ["These values belong to the calculated collinear order, which may well not be the real one, and another order would have others.", "The couplings are from the energies of collinear orders, with the relaxed crystal held. 9 runs were made, in cells of up to 36 atoms. The k-meshes have 8 to 32 points.", "The Curie–Weiss temperature is much rougher than an ordering temperature, and can have the wrong sign where couplings compete.", "With the same couplings, quantum spins S would have mean-field and Curie–Weiss temperatures (S + 1)/S times as large as these classical ones.", "With a U the couplings and magnons may still be too strong. Classical spins order too low, which can hide that in the temperature.", "The remaining notes are on the crystal's structure and ground state.", "The ground state's moments on neptunium are the spins alone, without the orbital moments that spin–orbit coupling brings. The real moments on neptunium, and their order, may be quite different, or they may vanish.", "With spin–orbit coupling a gap in r²SCAN+U is usually too narrow, so it needn't be nearer the real one than the gap without.", "r²SCAN+U can choose the wrong magnetic order, or give one to a crystal that really has none."], "caution": "Some of these results are doubtful; see the notes after them.", "values": {"curie_temperature_K": null}, "structure": {"cell": {"a": 7.178, "c": 13.328}, "sites": [["Li", "2c", "1/3", "2/3", 0.25], ["Pb", "2b", 0, 0, 0], ["Np", "2d", "2/3", "1/3", 0.25], ["Br", "12i", 0.0141, 0.3589, 0.1278]], "relaxed_in": "r²SCAN+U (U = 1 eV on Np)", "starting_structure": "a calculated one from the Alexandria database"}, "ground_state": {"method": "r²SCAN+U", "program": "dft", "energy_above_hull_meV_per_atom": 36, "magnetic_order": "ferromagnetic", "kind_of_order_is_decided_in_this_method": false}, "notes_on_the_results": {"notes": ["The fit is too poor for any of the figures below to be given as a value. Such a misfit comes from couplings of more than two spins, from orbitals that are filled differently in different orders, or from longer couplings than could be fitted.", "They are fitted to E = −Σ J e·e over pairs of unit vectors, so a positive J favours parallel spins. There are 2 couplings, out to 7.8 Å, which take in those of longer bonds. Of the couplings, 1 is too small to tell from none, and taken as none. The fit misses the energies by 0.04 meV per spin, where those energies span 0.19 meV per spin. The spins are Np 4.0 μB, by the orders' net moments. Spin–orbit coupling is left out, and the functional describes the f moments of Np badly, so what follows may be far from the truth.", "The chief couplings in meV, each with the first atom's number of such neighbours: Np–Np +0.03 (6 at 7.85 Å).", "All of one atom's couplings add up to: Np +0.17 meV.", "In the model this order is stable against every small turn, so no spiral, canting or other order lies lower.", "In a classical Monte Carlo (UppASD) it orders at 0.47 K, against 0.65 K in mean field. The Curie–Weiss temperature is +0.65 K for these classical spins.", "Magnons, by UppASD's linear spin-wave theory without anisotropy: their band is 0.17 meV wide, and the stiffness D of ħω = Dq² is 0.62 meV Å², the geometric mean of three principal values that run from 0.36 to 1.8. That is an exchange stiffness A of 0.00 pJ/m.", "The remaining notes are on the crystal's structure and ground state.", "The magnetic order is undecided, since the lowest states are too close to rank with confidence. The spins lie 7.2 Å or more apart and hardly couple, so they would be paramagnetic at all but the lowest temperatures.", "The gap depends on the order: in r²SCAN+U and on the same k-points, another state, with opposed spins and no net moment, has a gap that is 0.06 eV wider."]}, "run_times": {"this_property": ["r²SCAN+U single point, 2 runs (18 atoms, 32 k-points, spin-polarised): 1.7 to 2.6 min each on 4 vCPUs (Intel Xeon).", "r²SCAN+U single point, 7 runs (36 atoms, spin-polarised): from 36 s (8 k-points) to 83 s (12 k-points) on 16 vCPUs (Intel Xeon), summing to 6.5 min.", "UppASD, classical Heisenberg Monte Carlo temperature scan with the model's ground state and spin waves (2 spins and 6 couplings per cell, supercells of some thousands of spins): 26 s on 16 vCPUs (AMD EPYC).", "Together these used 2.1 vCPU-hours."]}}